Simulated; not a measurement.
{"material": "amorphous C₆₉B₁₆Si₁₅ at 2.917 g/cm³", "nominal_atomic_percent": {"B": 16.0, "C": 69.0, "Si": 15.0}, "how_its_cells_were_made": "Learned potentials (NEPs) cooled 6 melts of about 100 atoms (starting temperature 4300 to 4600 K) at 9.3 to 620 K/ps, at the stated density. Of several coolings of each, the amorphous one of lowest energy was annealed by the learned potential PET-MAD. The amorphous ones were 5 from NEP89 and 1 from the NEP fitted to PBEsol. VASP, in r²SCAN+rVV10 without spin, then relaxed each glass's atoms at 0 K. Springs hindered gas molecules from forming while it was hot, and where there is Si they also hinder any O from bonding to C or H. The density is an input. So fast a quench leaves far more dangling bonds than a real film has, and the composition may really crystallise or unmix.", "cell": "Number 2 of 4. One cell's values scatter about the glass's.", "atoms_in_the_cell": {"B": 16, "C": 69, "Si": 15}, "structure": {"method": "A learned potential's quench, last relaxed in r²SCAN+rVV10 by our DFT code.", "cubic_cell_side_angstrom": 9.322, "positions_angstrom": {"B": [[1.59, 8.78, 2.11], [7.18, 8.33, 2.19], [9.23, 6.27, 2.89], [2.57, 8.13, 4.72], [7.58, 6.82, 3.59], [1.63, 6.35, 7.01], [4.73, 1.52, 2.35], [8.72, 0.96, 2.4], [2.7, 1.86, 1.6], [4.85, 6.21, 8.65], [1.02, 6.92, 1.0], [2.95, 5.44, 8.67], [3.02, 3.44, 1.09], [8.06, 7.87, 0.82], [8.68, 1.03, 9.26], [6.04, 5.89, 1.71]], "C": [[8.24, 0.8, 5.32], [1.47, 5.72, 2.92], [2.43, 0.61, 6.48], [6.86, 7.57, 9.08], [1.22, 8.45, 0.62], [4.72, 5.94, 4.08], [7.94, 5.34, 3.4], [8.11, 0.54, 6.79], [8.04, 1.58, 7.92], [6.98, 0.52, 4.4], [6.12, 1.82, 4.48], [3.51, 2.82, 6.54], [0.75, 3.91, 9.31], [2.66, 8.07, 3.06], [5.48, 8.41, 6.6], [2.26, 5.57, 5.8], [4.57, 5.19, 1.81], [5.65, 0.11, 7.83], [5.24, 5.44, 5.27], [1.66, 8.84, 5.85], [4.77, 1.23, 3.91], [6.32, 7.18, 2.68], [7.34, 0.37, 2.87], [8.42, 2.79, 3.96], [3.96, 7.58, 2.43], [2.05, 5.83, 1.49], [3.82, 0.94, 1.15], [4.47, 2.3, 7.45], [6.29, 6.05, 5.99], [9.24, 3.37, 1.14], [6.78, 0.99, 7.32], [3.53, 6.34, 1.46], [3.16, 3.93, 3.57], [6.91, 3.82, 8.36], [5.05, 7.29, 3.49], [7.93, 5.87, 7.7], [4.55, 3.78, 1.09], [7.02, 2.73, 3.71], [7.45, 7.28, 7.67], [5.97, 8.77, 9.17], [7.02, 4.73, 2.42], [6.21, 6.19, 0.09], [3.64, 6.95, 0.0], [0.74, 0.44, 2.97], [1.72, 1.64, 2.89], [5.44, 2.83, 1.89], [2.63, 6.65, 4.9], [4.16, 4.94, 3.23], [1.26, 7.83, 6.96], [8.92, 6.6, 1.27], [8.61, 1.96, 1.16], [1.18, 4.62, 5.15], [8.88, 2.09, 5.09], [8.86, 7.28, 4.3], [3.16, 0.23, 7.6], [7.23, 5.18, 8.85], [8.12, 3.07, 7.8], [6.48, 3.46, 2.66], [2.54, 1.97, 5.91], [7.47, 5.19, 6.41], [4.36, 0.94, 7.95], [7.15, 3.76, 6.81], [2.18, 6.77, 3.63], [6.34, 7.3, 6.65], [1.69, 4.44, 3.68], [9.16, 8.89, 0.04], [0.28, 3.52, 7.84], [4.24, 5.07, 7.88], [2.12, 4.58, 0.45]], "Si": [[0.59, 3.16, 2.87], [0.34, 5.38, 8.1], [5.09, 3.63, 8.65], [8.23, 4.95, 1.04], [6.71, 1.32, 1.27], [0.25, 8.96, 4.58], [8.9, 8.41, 7.61], [4.47, 8.6, 0.94], [3.11, 2.14, 4.06], [2.38, 8.16, 8.52], [3.83, 4.63, 6.18], [6.07, 2.37, 6.27], [5.34, 8.83, 4.72], [8.77, 5.49, 5.01], [0.91, 2.99, 6.1]]}}, "density": {"method": "It's an input.", "g_per_cm3": 2.92}, "pressure": {"method": "The static pressure at that density, in r²SCAN+rVV10 by our DFT code.", "known_error": "It was within 1.5 GPa of VASP's in 19 films. It depends on the quench, and isn't a prediction of a deposited film's stress.", "gpa": 7.0}, "thermal_conductivity": {"method": "Calculated by the harmonic theory of Allen and Feldman, in r²SCAN+rVV10 without spin, by our plane-wave PAW DFT code. That relaxed the cell's atoms again at its volume, to 0.003 eV/Å, and found its force constants by perturbation theory, at 500 eV and the k-point (¼, ¼, ¼). They were interpolated to 4×4×4 wavevectors. The long-ranged forces of the Born charges are left out in this cell, where the filled and empty levels at that k-point, which may be a defect's, lie within 0.5 eV, and the levels there are smeared by 0.05 eV. A mode's diffusivity sums its couplings to the others by the heat flux, and we gave that sum's delta function a Gaussian's standard deviation of 2.4 meV, which is four spacings of the lower half of the modes. The modes have Bose–Einstein statistics, and the structure is frozen at every temperature. Anharmonicity, the long free paths of sound waves, any electrons' heat and a film's interfaces are left out.", "known_error": "It failed its check, and can read far too low. For 17 films of silicon nitride, silicon and carbon at room temperature, it gave a median 0.7 of the measured value, and 0.4 to 1.0 for eight in ten. It told them apart no better than one constant does. Hydrogenated silicon came out at a third of the measured value, and a bulk diamond-like carbon at under a tenth. Three carbon films read 0.8 to 1.5 at room temperature, and 0.4 to 0.9 at 100 K.", "cautions": ["Some of these results are doubtful; see the notes after them."], "at_300_k_w_per_m_k": 1.46, "along_x_y_and_z_at_300_k_w_per_m_k": [1.51, 1.49, 1.38], "by_temperature_w_per_m_k": {"100 K": 0.439, "150 K": 0.77, "200 K": 1.06, "250 K": 1.28, "300 K": 1.46, "400 K": 1.7, "500 K": 1.85, "600 K": 1.94}, "notes_on_the_results": {"cautions": ["In this cell, halving or doubling the Gaussian changes the value at 100 K by 23%."]}}, "notes_on_the_results": {"remarks": ["A later test found crystallites, stacked sheets or a large hole in 2 of the relaxed cells, which are left out."]}, "run_times": ["r²SCAN+rVV10 relaxation, perturbation theory and Allen–Feldman sums in our DFT code (100 atoms): 365 s on 16 vCPUs (AMD EPYC)."]}